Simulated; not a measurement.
{"formula": "Ag3TcBr7", "space_group": "Cm", "property": "relaxed structure and formation energy", "method": {"name": "r²SCAN+rVV10", "program": "dft"}, "notes": ["The hull is built from a list of measured and predicted phases of these elements, in the same method. Most of those were relaxed by a learned potential and then loosely by DFT, which in a few left the potential's cell as it was.", "In our tests the cohesive energies of 22 transition metals missed by 0.4 eV per atom on average, and a compound carries its elements' errors in proportion.", "The density takes Tc's mass number as 98.", "A label such as Ag1 counts that element's sites, in the structure's order.", "The formation energy is relative to fcc Ag, hcp Tc and solid Br₂.", "Our list of phases has no other structure of this formula, so none was compared.", "Technetium has no stable isotope, so this crystal is radioactive.", "Its gap is called direct or indirect in the zone of the magnetic cell, which is twice as large as the crystal's primitive cell and folds its bands.", "Without a U, the gap in r²SCAN+rVV10 of a compound with moments on an open d shell can be several times too narrow.", "r²SCAN+rVV10 can choose the wrong magnetic order, or give one to a crystal that really has none."], "caution": "Some of these results are doubtful; see the notes after them.", "values": {"formation_energy_eV_per_atom": -0.43, "energy_above_hull_meV_per_atom": 76, "cohesive_energy_eV_per_atom": 2.84, "band_gap_eV": 1.16, "gap_is_direct": true, "least_direct_gap_eV": 1.16, "density_g_per_cm3": 5.24, "volume_Å3_per_atom": 28.24, "magnetic_order": "antiferromagnetic", "kind_of_order_is_decided_in_this_method": true, "net_moment_μB_per_formula_unit": 0.0, "dimensions_of_bonding": 3, "is_polar": true, "nearest_neighbours_Å": {"Tc–Br": 2.48, "Ag–Br": 2.61}, "neighbours": {"Ag1": "4 Br (1 at 2.66, 1 at 2.68 and 2 at 2.82 Å) and 2 Ag at 3.23 Å [AgBr₄, with angles of 83, 98, 133 and 163°]", "Ag2": "5 Br (4 at 2.61 to 2.86 and 1 at 3.28 Å) and 1 Ag at 3.23 Å [1 more Br at 3.75 Å]", "Tc": "6 Br at 2.48 to 2.56 Å [TcBr₆ octahedron, angles 85 to 94°]", "Br1": "3 Ag (2 at 2.61 and 1 at 2.66 Å)", "Br2 and Br5": "1 Tc at 2.54 to 2.56 Å and 2 Ag at 2.71 to 2.86 Å", "Br3": "1 Tc at 2.48 Å and 1 Ag at 2.68 Å (Tc–Br–Ag 123°)", "Br4": "1 Tc at 2.49 Å and 2 Ag at 2.77 and 3.28 Å"}, "lowest_mixture_of_other_formulas": [{"formula": "Ag2TcBr6", "space_group": "R-3", "share_of_atoms": 0.818, "formation_energy_eV_per_atom": -0.522, "structure_is_from": "our own calculations"}, {"formula": "AgBr", "space_group": "Fm-3m", "share_of_atoms": 0.182, "formation_energy_eV_per_atom": -0.436, "structure_is_from": "the Materials Project"}], "energy_above_that_mixture_meV_per_atom": 76}, "structure": {"cell": {"a": 10.602, "b": 9.144, "c": 6.579, "beta": 103.08}, "sites": [["Ag", "2a", 0, 0, 0], ["Ag", "4b", 0.0124, 0.2233, 0.6249], ["Tc", "2a", 0.6202, 0, 0.2112], ["Br", "2a", 0.1643, 0, 0.7478], ["Br", "2a", 0.4749, 0, 0.4743], ["Br", "2a", 0.7405, 0, 0.928], ["Br", "4b", 0.2558, 0.3024, 0.4117], ["Br", "4b", 0.4671, 0.195, 0.0215]], "relaxed_in": "r²SCAN+rVV10", "before_relaxation": {"source": "a calculated one from the Alexandria database", "space_group": "Cm", "cell": {"a": 11.6, "b": 8.851, "c": 7.127, "beta": 96.23}, "sites": [["Ag", "2a", 0, 0, 0], ["Ag", "4b", 0.1142, 0.2739, 0.6576], ["Tc", "2a", 0.626, 0, 0.1798], ["Br", "2a", 0.1759, 0, 0.7741], ["Br", "2a", 0.4945, 0, 0.456], ["Br", "2a", 0.7503, 0, 0.9039], ["Br", "4b", 0.2465, 0.2961, 0.3402], ["Br", "4b", 0.4879, 0.1933, 0.0086]]}}, "notes_on_the_results": {"notes": ["DFT reaches this structure both by itself and after a learned potential has taken the relaxation's first steps. No distortion of lower symmetry was looked for, except any that an order of spins or orbitals brings, so the crystal may be unstable against one.", "The crystal's relaxation moved far from the starting structure.", "Through its 4 Br, Ag1 shares edges with 2 Ag, and corners with 3 Tc. Through its 5 Br, Ag2 shares edges with 1 Ag and 1 Tc, and corners with 4 Ag (Ag–Br–Ag 103 to 138°) and 2 Tc. Through its 6 Br, Tc shares edges with 2 Ag, and corners with 7 Ag."], "on_the_method": {"known_error": "On compounds with a large volume per atom in our tests, it missed measured formation enthalpies by 0.06 eV per atom and volumes by 1.7% on average. Its competing phases and elements may have used any of our builds. Put on one zero, their energies agreed within 0.13 meV per atom in nine of ten, but about one magnetic run in fifty ended in another state."}}, "run_times": {"relaxation_and_ground_state": ["The learned potential PET-MAD, first guess at the structure, which DFT may not use (11 atoms): 12 s on 4 vCPUs (AMD EPYC).", "r²SCAN+rVV10 single point, 7 runs (11 atoms): from 14 s (48 k-points, light settings) to 38 s (30 k-points, spin-polarised) on 4 vCPUs (Intel Xeon), summing to 3.1 min.", "r²SCAN+rVV10 single point, 16 runs (spin-polarised): from 10 s (11 atoms, 50 k-points, light settings) to 55 s (22 atoms, 72 k-points) on 16 vCPUs, summing to 5.9 min.", "r²SCAN+rVV10 relaxation, 4 runs (11 atoms, spin-polarised): from 12 s (30 k-points, 2 steps) to 69 s (72 k-points, 12 steps) on 16 vCPUs (Intel Xeon), summing to 2.2 min.", "r²SCAN+rVV10 single point with band energies, 2 runs (22 atoms, 72 k-points, spin-polarised): 48 s (bands at 8 k-points) and 68 s (bands at 53 k-points) on 16 vCPUs (Intel Xeon).", "Together these used 2.9 vCPU-hours."]}}